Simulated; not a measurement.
{"formula": "Cs2Y2PuS6", "space_group": "C2/m", "property": "magnetic ground state among collinear orders", "method": {"name": "r²SCAN+rVV10", "program": "dft", "known_error": "On compounds of Ce, Yb and the actinides in our tests, it told rightly whether a magnet has a net moment or is an antiferromagnet in 29 of 41, and gave moments to 30 of 43 that have no magnetic order."}, "notes": ["The moments are spins alone, and a site's is that within a sphere whose radius is about 0.4 of its atom's shortest bond.", "A label such as S1 counts that element's sites, in the structure's order.", "The values with spin–orbit coupling rest on a further run, with no atom moved and the spins started along c. All the others leave it out. A small change in an actinide's spin doesn't show that the coupling matters little.", "A partly filled 5f shell has several states in r²SCAN, and a calculation can end in one that is up to 0.1 eV per atom above the lowest, with another gap and another ranking of the magnetic orders.", "The moments on plutonium are the spins alone, without the orbital moment, which opposes the spin and is usually as large or larger. The real moments on plutonium, and their order, may be quite different, or they may vanish.", "r²SCAN puts the filled 5f levels of plutonium too high and the empty ones too low, so the real gap may be much wider than r²SCAN's."], "caution": "Some of these results are doubtful; see the notes after them.", "values": {"magnetic_order": "antiferromagnetic", "kind_of_order_is_decided_in_this_method": true, "net_moment_μB_per_formula_unit": 0.0, "site_moments_μB": {"Pu": [3.99, -3.99], "S1": [0.04, -0.04], "S2": [0.04, -0.04]}, "with_spin_orbit": {"sizes_of_spin_moments_μB": {"Pu": 3.78}}, "without_it_on_the_same_k_points": {"sizes_of_spin_moments_μB": {"Pu": 3.99}}, "list_of_orders": [{"order": "the ground state's order (spins opposed in all of the Pu–Pu pairs at 6.93 Å, half at 6.95 Å and none at 8.50 Å)", "energy_meV_per_magnetic_atom": -4.5}, {"order": "spins opposed in all of the Pu–Pu pairs at 6.93 Å, half at 6.95 Å and all at 8.50 Å", "energy_meV_per_magnetic_atom": -4.4}, {"order": "parallel spins", "energy_meV_per_magnetic_atom": 0}, {"order": "spins opposed in none of the Pu–Pu pairs at 6.93 Å, none at 6.95 Å and all at 8.50 Å", "energy_meV_per_magnetic_atom": 0.0}]}, "structure": {"cell": {"a": 6.93, "b": 12.049, "c": 8.497, "beta": 106.26}, "sites": [["Cs", "4g", 0, 0.1685, 0], ["Y", "4h", 0, 0.3335, 0.5], ["Pu", "2c", 0, 0, 0.5], ["S", "4i", 0.2663, 0, 0.3216], ["S", "8j", 0.2238, 0.1647, 0.6783]], "relaxed_in": "r²SCAN+rVV10", "starting_structure": "a calculated one from the Alexandria database"}, "ground_state": {"method": "r²SCAN+rVV10", "program": "dft", "energy_above_hull_meV_per_atom": 8}, "notes_on_the_results": {"notes": ["By their coarse meshes of k-points, the list's energies can be several meV off.", "Spins are opposed in all of the Pu–Pu pairs at 6.93 Å and in half at 6.95 Å. The spins form alternating (110) layers, 5.8 Å apart. With its spins parallel, the net moment is 4.00 μB per formula unit, which counts the spin outside the spheres too.", "This is the lowest state found from six collinear starts. The list's distances and energies, per Pu, are from rougher runs with fewer k-points, on the structure relaxed from parallel spins. With the two compared states relaxed and with the full k-points, this state lies 8.5 meV per Pu below parallel spins. The list leaves out further states, from +0.5 up.", "In its magnetic order, a distortion strains the crystal by up to 0.4% and shifts atoms by up to 0.01 Å, which is averaged out in the structure that is given."]}}